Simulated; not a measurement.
{"formula": "In7AlAs8", "space_group": "F-43m", "property": "point defect", "of": {"defect": "Ce on In's site", "site": ["In", "4a", 0, 0, 0]}, "method": {"name": "r²SCAN+rVV10 supercell at one k-point, searched from several starting structures in PBEsol, corrected for its size, and set against HSE06's band edges", "program": "VASP 6.6.1, with our DFT code for the band edges and the permittivity, and pydefect 0.10.1 for the correction", "known_error": "Levels of a 4f shell weren't checked against measurement, but in r²SCAN Eu's lay 1.1 and 2.9 eV nearer the valence band, in two crystals, than an empirical model of spectra puts them; formation energies were 0.5 eV off for Schottky and Frenkel pairs, nearly all in halides, and a like calculation of neutral oxygen vacancies was 0.8 eV off."}, "notes": ["Only the nearest neighbours are listed, so longer bonds may be left out."], "caution": "The crystal's structure or ground state is in some doubt; see the notes after the results.", "values": {"host_band_gap_eV": 0.69, "stable_charges": [1, 0], "transition_levels": [{"charges": "+1/0", "above_valence_band_eV": 0.17, "below_conduction_band_eV": 0.52}], "formation_energy_with_fermi_level_at_valence_band_top_eV": {"+1": 1.99, "0": 2.17}, "formation_energy_with_fermi_level_in_mid_gap_eV": 2.17, "growth_for_these_energies": {"favours_the_defect": "most", "chemical_potentials_from_elements_at_0_K_eV": {"Ce": -2.71, "In": 0.0}, "in_equilibrium_with": ["the phases into which the crystal would decompose, in its place", "solid InAlAs₂ from Alexandria", "solid CeAs from the Materials Project"]}, "unpaired_electrons": {"+1": 0, "0": 1}, "capture_of_a_carrier": {"charge_before": 1, "captures": "electron", "zero_phonon_line_eV": 0.52, "relaxation_energy_eV": 0.19, "mean_phonon_energy_meV": 13, "huang_rhys_factor": 14.5, "classical_barrier_to_nonradiative_capture_eV": 0.14, "emission_peak_if_radiative_eV": 0.33, "emission_width_at_300_K_eV": 0.24}}, "structure": {"cell": {"a": 12.055}, "sites": [["In", "4a", 0, 0, 0], ["In", "24g", 0.0007, 0.25, 0.25], ["Al", "4b", 0.5, 0.5, 0.5], ["As", "16e", 0.3804, 0.3804, 0.3804], ["As", "16e", 0.875, 0.875, 0.875]], "relaxed_in": "r²SCAN+rVV10", "starting_structure": "an ordered model of a disordered alloy, made by putting other elements into a structure from the Materials Project or the Crystallography Open Database and relaxing it with the learned potential PET-OMat"}, "ground_state": {"method": "r²SCAN+rVV10", "program": "our DFT code", "energy_above_hull_meV_per_atom": 8, "magnetic_order": "none"}, "notes_on_the_results": {"notes": ["Charges from +1 to −1 were calculated, in a supercell of 64 atoms whose images lie 12.1 Å apart. There, at one mean-value k-point, away from Γ, VASP relaxed nine defect structures with PBEsol, and then, with r²SCAN+rVV10, the best at each charge that the defect held. A relaxation stops, often at its first step in the second functional, once it is predicted to gain under 4 meV more in the first or 8 meV in the second, and that gain is counted. One that runs out of steps may have up to 50 meV left. The size correction (after Kumagai and Oba) uses a static permittivity of 13.7, from our DFT code's perturbation theory with r²SCAN. That functional gives this crystal a direct gap of only 0.43 eV, so the permittivity is a rough one, from a coarse k-mesh that avoids the points of high symmetry. Of two sites it is on the one that is lowest at a charge of +1, by 0.34 eV in PBEsol. Its other charges were started only there, and on another site its levels may differ.", "Aligned by the mean electrostatic potential, HSE06's valence-band top lies 0.15 eV below r²SCAN+rVV10's, and its conduction-band bottom 0.14 eV above r²SCAN+rVV10's, whose gap is 0.40 eV with the supercell's settings. Unless it is said below, a deep level stays put while those edges move, so its depth changes by that edge's shift.", "At a charge of +1, it has 4 As at 2.73 to 3.19 Å, where In had 4 As at 2.61 Å, and lies 1.2 Å off the site. At a charge of 0, with one unpaired electron and 96% of the atoms' spin on one Ce, it has 4 As at 2.78 to 3.26 Å, where In had 4 As at 2.61 Å, and lies 1.3 Å off the site.", "These energies put the crystal 8 meV per atom above its competing phases of other formulas, which is within the functional's error, so it is taken as level with them, which narrows the chemical potentials' range or fixes them.", "At a charge of +1 the defect can capture an electron from the conduction-band bottom, which frees 0.52 eV. The atoms then move, by 1.4 amu^½ Å in mass-weighted distance, and give 0.19 eV to phonons, so the emission peaks at 0.33 eV. Of that relaxation, 0.02 eV is the correction for the cell's size, mostly for the ions' polarisation beyond it. The motion and its forces are only those within the cell. By the forces that set off that motion, the phonons' mean energy is 13 meV, and so the Huang–Rhys factor is 14. That makes the band 0.12 eV wide at half its height in the cold, and 0.24 eV at 300 K. The two states' parabolas cross 0.14 eV up, which is the classical barrier to capture without light. Any error in HSE06's gap passes into these energies. Stiff modes rule the phonons' mean energy, so the Huang–Rhys factor is a lower bound. This isn't the light of a transition within Ce's own d or f shells, which wasn't calculated. In our tests in GaN, this method's emission peaks were 0.15 to 0.9 eV too low.", "Where Ce has a partly filled d or f shell, its levels are less sure, since r²SCAN misplaces such a shell. Spin–orbit coupling is left out, though it is strong in the f shell of Ce. Not every starting structure settled in the search for a distortion that traps an electron at a charge of +1, so a lower state at a charge of 0 may have been missed.", "The remaining notes are on the crystal's structure and ground state.", "In r²SCAN+rVV10, a gap as narrow as this crystal's is often half the real one, or less."]}, "run_times": {"this_property": ["Our DFT code, r²SCAN single point, 2 runs (16 atoms): 6 s (3×3×3 k-mesh) and 12 s (5×5×5 k-mesh) on 4 vCPUs (AMD EPYC).", "Our DFT code, r²SCAN single point with band energies (16 atoms, 4×4×4 k-mesh, bands at 32 k-points): 15 s on 16 vCPUs (AMD EPYC).", "Our DFT code, r²SCAN single point with band energies, 2 runs (16 atoms, 4×4×4 k-mesh): 10 s (bands at 2 k-points) and 15 s (bands at 4 k-points) on 4 vCPUs (AMD EPYC).", "Our DFT code, HSE06 single point (16 atoms, 4×4×4 k-mesh): 91 s on 16 vCPUs (AMD EPYC).", "Our DFT code, r²SCAN DFPT permittivity and Born charges with their ground state (16 atoms, 3×3×3 k-mesh): 1.9 min on 16 vCPUs (AMD EPYC).", "Our DFT code, r²SCAN DFPT Γ-point phonons with their ground state (16 atoms, 3×3×3 k-mesh): 11 min on 16 vCPUs (AMD EPYC).", "pydefect, finite-size charge corrections, 13 runs: 2 to 3 s each on 4 vCPUs, summing to 31 s.", "Its runs, timed or not, include those on the perfect crystal, and any on an element, but not those behind its hull of competing phases."]}}